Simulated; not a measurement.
{"formula": "Eu2SiO4", "space_group": "Pnma", "property": "relaxed structure and formation energy", "method": {"name": "r²SCAN", "program": "dft", "known_error": "On oxides and halides in our tests, it missed measured formation enthalpies by 0.07 eV per atom and volumes by 1% on average. Its competing phases and elements may have used any of our builds. Put on one zero, their energies agreed within 0.13 meV per atom in nine of ten, but about one magnetic run in fifty ended in another state."}, "notes": ["A learned potential took the relaxation's first steps, and DFT finished it. No distortion of lower symmetry was looked for, except any that an order of spins or orbitals brings, so the crystal may be unstable against one.", "The hull is built from a list of measured and predicted phases of these elements, in the same method. Most of those were relaxed by a learned potential and then loosely by DFT, which in a few left the potential's cell as it was.", "A label such as Eu1 counts that element's sites, in the structure's order.", "r²SCAN can make the volume of a compound of divalent Eu 5% too small.", "r²SCAN can choose the wrong magnetic order, or give one to a crystal that really has none."], "values": {"formation_energy_eV_per_atom": -3.22, "energy_above_hull_meV_per_atom": 10, "cohesive_energy_eV_per_atom": 6.13, "band_gap_eV": 0.32, "gap_is_direct": true, "least_direct_gap_eV": 0.32, "density_g_per_cm3": 6.84, "volume_Å3_per_atom": 13.73, "magnetic_order": "ferromagnetic", "kind_of_order_is_decided_in_this_method": true, "net_moment_μB_per_formula_unit": 14.0, "dimensions_of_bonding": 3, "is_polar": false, "nearest_neighbours_Å": {"Si–O": 1.62, "Eu–O": 2.39}, "neighbours": {"Eu1": "9 O at 2.51 to 3.01 Å", "Eu2": "10 O at 2.39 to 3.21 Å and 1 Si at 3.05 Å [1 more O at 3.62 Å]", "Si": "4 O (1 at 1.62, 2 at 1.63 and 1 at 1.65 Å) [SiO₄ tetrahedron, angles 106 to 112°]", "O1": "1 Si at 1.62 Å and 4 Eu (1 at 2.39, 1 at 2.69 and 2 at 3.01 Å)", "O2": "1 Si at 1.65 Å and 5 Eu at 2.53 to 2.84 Å", "O3": "1 Si at 1.63 Å and 5 Eu at 2.51 to 3.21 Å"}, "shortest_distances_of_other_pairs_Å": {"Eu–Eu": 3.57}, "lowest_mixture_of_other_formulas": [{"formula": "Eu3SiO5", "space_group": "P4/ncc", "share_of_atoms": 0.643, "formation_energy_eV_per_atom": -3.163, "structure_is_by_analogy": true}, {"formula": "EuSiO3", "space_group": "C2/c", "share_of_atoms": 0.357, "formation_energy_eV_per_atom": -3.201, "structure_is_by_analogy": true}], "energy_above_that_mixture_meV_per_atom": -44}, "measured": ["Measured on Eu2SiO4 (P21/c): band gap 2.5 eV (295 K, optical absorption edge).", "Measured on Eu2SiO4 (monoclinic, P21/c): density 6.67 g/cm³ (single crystal, 293 K).", "Measured: saturation moment per atom 1.86 μB (orthorhombic, single crystal, 0 K).", "Measured: volume 14.10 Å³/atom (diffraction)."], "structure": {"cell": {"a": 7.063, "b": 5.543, "c": 9.822}, "sites": [["Eu", "4c", 0.0073, 0.25, 0.1965], ["Eu", "4c", 0.3462, 0.25, 0.927], ["Si", "4c", 0.278, 0.25, 0.5779], ["O", "4c", 0.0072, 0.25, 0.9226], ["O", "4c", 0.1901, 0.25, 0.4225], ["O", "8d", 0.1931, 0.0092, 0.6506]], "relaxed_in": "r²SCAN", "before_relaxation": {"source": "a calculated one from the Materials Project", "space_group": "Pnma", "cell": {"a": 7.056, "b": 5.557, "c": 9.82}, "sites": [["Eu", "4c", 0.0048, 0.25, 0.1962], ["Eu", "4c", 0.347, 0.25, 0.9279], ["Si", "4c", 0.2787, 0.25, 0.5791], ["O", "4c", 0.0082, 0.25, 0.9244], ["O", "4c", 0.1863, 0.25, 0.4246], ["O", "8d", 0.1955, 0.0098, 0.653]]}}, "notes_on_the_results": {"notes": ["Through its 9 O, Eu1 shares faces with 8 Eu, edges with 2 Eu and 3 Si, and corners with 5 Eu and 3 Si. Through its 10 O, Eu2 shares faces with 8 Eu and 1 Si, edges with 2 Eu and 3 Si, and corners with 9 Eu and 1 Si. Through its 4 O, Si shares a face with 1 Eu, edges with 6 Eu, and corners with 4 Eu.", "The formation energy is relative to distorted bcc Eu (antiferromagnetic in r²SCAN), diamond Si and O₂ molecules.", "The crystal lies 10 meV per atom above another structure of this formula, one from the Materials Project in space group P2_1/c. That structure has a formation energy of −3.230 eV per atom and 13.8 Å³ per atom, and is listed with 28 atoms in its primitive cell. On its own mesh of k-points, that structure's gap is 0.6 eV in r²SCAN (a full calculation may find another magnetic order, and a gap that differs by about 1 eV). The Materials Project or the COD lists a sample in that space group.", "The band gap is direct, at Γ. Both edges of the gap belong to the majority spin. r²SCAN puts europium's filled 4f states too high, so the real gap may be much wider than r²SCAN's."]}, "run_times": {"relaxation_and_ground_state": ["The learned potential PET-OMat, first guess at the structure, which DFT may not use (28 atoms): 10 s on 4 vCPUs (AMD EPYC).", "r²SCAN single point, 8 runs (28 atoms, spin-polarised): from 26 s to 48 s (both of those: 36 k-points, light settings) on 4 vCPUs (AMD EPYC), summing to 5.0 min.", "r²SCAN single point, 14 runs (spin-polarised): from 9 s (28 atoms, 36 k-points, light settings) to 43 s (28 atoms, 108 k-points) on 16 vCPUs (AMD EPYC), summing to 5.5 min.", "r²SCAN relaxation (28 atoms, 48 k-points, spin-polarised, 6 steps): 29 s on 16 vCPUs (AMD EPYC).", "r²SCAN single point with band energies, 2 runs (28 atoms, 108 k-points, spin-polarised): 33 s (bands at 25 k-points) and 49 s (bands at 87 k-points) on 16 vCPUs (AMD EPYC).", "Together these used 2.3 vCPU-hours."]}}